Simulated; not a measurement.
{"formula": "CsReO2Cl4", "space_group": "P2_1/c", "property": "relaxed structure and formation energy", "method": {"name": "r²SCAN", "program": "dft", "known_error": "On oxides and halides in our tests, it missed measured formation enthalpies by 0.07 eV per atom and volumes by 1% on average. Its competing phases and elements may have used one too. Put on one zero, their energies agreed within 0.13 meV per atom in nine of ten, but about one magnetic run in fifty ended in another state."}, "notes": ["A learned potential took the relaxation's first steps, and DFT finished it. No distortion of lower symmetry was looked for, except any that an order of spins or orbitals brings, so the crystal may be unstable against one.", "The values with spin–orbit coupling rest on a further run, with no atom moved. All the others leave it out.", "The hull is built from a list of measured and predicted phases of these elements, in the same method. Most of those were relaxed by a learned potential and then loosely by DFT, which in a few left the potential's cell as it was.", "In our tests the cohesive energies of 22 transition metals missed by 0.4 eV per atom on average, and a compound carries its elements' errors in proportion.", "A label such as O1 counts that element's sites, in the structure's order.", "The formation energy is relative to bcc Cs, hcp Re, O₂ molecules and Cl₂ molecules.", "Our list of phases has no other structure of this formula, so none was compared.", "The gap of a halide in r²SCAN is typically 25 to 35% too narrow, by our tests."], "caution": "Some of these results are doubtful; see the notes after them.", "values": {"formation_energy_eV_per_atom": -1.462, "energy_above_hull_meV_per_atom": 0, "cohesive_energy_eV_per_atom": 3.85, "band_gap_eV": 1.77, "gap_is_direct": true, "least_direct_gap_eV": 1.77, "density_g_per_cm3": 3.87, "volume_Å3_per_atom": 26.43, "magnetic_order": "none", "formation_energy_with_spin_orbit_eV_per_atom": -1.452, "band_gap_with_spin_orbit_eV": 1.68, "least_direct_gap_with_spin_orbit_eV": 1.68, "dimensions_of_bonding": 3, "is_polar": false, "nearest_neighbours_Å": {"Re–O": 1.69, "Re–Cl": 2.31, "Cs–Cl": 3.52}, "neighbours": {"Cs": "10 Cl at 3.52 to 3.90 Å and 2 O at 3.57 and 3.99 Å [1 more O at 4.39 Å]", "Re": "2 O at 1.69 Å (104° apart) and 4 Cl (1 at 2.31, 1 at 2.32 and 2 at 2.50 Å) [ReO₂Cl₄ octahedron, uneven bonds, angles 80 to 104°]", "O1 and O2": "1 Re at 1.69 Å and 1 Cs at 3.57 to 3.99 Å", "Cl1 and Cl3": "1 Re at 2.50 Å and 3 Cs at 3.52 to 3.65 Å", "Cl2 and Cl4": "1 Re at 2.31 to 2.32 Å and 2 Cs at 3.65 to 3.90 Å"}, "lowest_mixture_of_other_formulas": [{"formula": "Re2O3Cl7", "space_group": "P2_1/c", "share_of_atoms": 0.45, "formation_energy_eV_per_atom": -1.089, "structure_is_from": "the Materials Project"}, {"formula": "Cs2ReO3Cl3", "space_group": "Pnma", "share_of_atoms": 0.412, "formation_energy_eV_per_atom": -1.867, "structure_is_from": "the Materials Project"}, {"formula": "CsCl3", "space_group": "Pnma", "share_of_atoms": 0.1, "formation_energy_eV_per_atom": -1.251, "structure_is_by_analogy": true}, {"formula": "Cs2ReCl6", "space_group": "Fm-3m", "share_of_atoms": 0.037, "formation_energy_eV_per_atom": -1.654, "structure_is_from": "the Materials Project"}], "energy_above_that_mixture_meV_per_atom": -14}, "measured": ["Measured at 110 K: a = 6.609 Å, b = 10.322 Å, c = 11.714 Å and β = 92.04° (Hołyńska and Lis, Acta Crystallographica C, 2008; COD 2016441). The relaxed volume is 5.9% larger. In the measured cell, the relaxed fractional coordinates put every atom within 0.12 Å of its measured place.", "Measured: volume 24.96 Å³/atom (110 K, diffraction)."], "structure": {"cell": {"a": 6.742, "b": 10.519, "c": 11.924, "beta": 90.5}, "sites": [["Cs", "4e", 0.1854, 0.1132, 0.1501], ["Re", "4e", 0.3169, 0.6898, 0.053], ["O", "4e", 0.2749, 0.5704, 0.145], ["O", "4e", 0.4659, 0.1497, 0.5079], ["Cl", "4e", 0.0013, 0.7108, 0.6184], ["Cl", "4e", 0.1201, 0.6049, 0.9122], ["Cl", "4e", 0.3153, 0.6145, 0.4347], ["Cl", "4e", 0.4676, 0.6802, 0.6864]], "relaxed_in": "r²SCAN", "before_relaxation": {"source": "a measured one from the Crystallography Open Database", "space_group": "P2_1/c", "cell": {"a": 6.609, "b": 10.322, "c": 11.714, "beta": 92.04}, "sites": [["Cs", "4e", 0.1872, 0.1108, 0.1531], ["Re", "4e", 0.3236, 0.689, 0.0524], ["O", "4e", 0.2905, 0.5656, 0.1465], ["O", "4e", 0.4549, 0.1505, 0.508], ["Cl", "4e", 0.004, 0.7157, 0.6168], ["Cl", "4e", 0.1207, 0.6002, 0.9077], ["Cl", "4e", 0.3151, 0.6134, 0.4333], ["Cl", "4e", 0.4787, 0.677, 0.6895]]}}, "notes_on_the_results": {"notes": ["Its volume ends 6% larger than in the measured structure from which it began, which is beyond the usual error.", "The relaxed crystal is itself among the listed phases, one from the Materials Project, and the Materials Project or the COD lists a sample in its space group.", "No moments survive from a start with parallel spins.", "The band gap is direct, at Γ. The conduction bands are as low at the zone-boundary point k = (0, 0.5, 0), to within 0.01 eV. Here k is in the reciprocal axes of the conventional cell."]}, "run_times": {"relaxation_and_ground_state": ["The learned potential PET-MAD, first guess at the structure, which DFT may not use (32 atoms): 12 s on 4 vCPUs (AMD EPYC).", "r²SCAN single point, 2 runs (32 atoms): 19 s (12 k-points, spin-polarised) and 22 s (54 k-points) on 16 vCPUs (AMD EPYC).", "r²SCAN single point (32 atoms, 12 k-points): 22 s on 4 vCPUs (AMD EPYC).", "r²SCAN relaxation (32 atoms, 12 k-points, 7 steps): 28 s on 16 vCPUs (AMD EPYC).", "r²SCAN single point with band energies, 2 runs (32 atoms, 12 k-points): 17 s (bands at 10 k-points) and 30 s (bands at 56 k-points) on 16 vCPUs (AMD EPYC).", "r²SCAN+SOC single point with band energies (32 atoms, 12 k-points, bands at 12 k-points): 40 s on 16 vCPUs (AMD EPYC).", "Together these used 44 vCPU-minutes."]}}